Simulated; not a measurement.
{"material": "amorphous SiO₂/largely crystalline HfO₂ with an oxide layer of 75% Ti and 25% Lu", "family": "dipole layers between amorphous silica and largely crystalline hafnia", "design": {"dopant": "Ti", "codopant": "Lu", "share": 25}, "added_cations_1e14_per_cm2": {"Lu": 1.81, "Ti": 5.44}, "method": "Learned potentials made this structure. NEP89 quenched the two films, and PET-MAD relaxed them, and then, with every mass set to 25 u, melted the middle of the stack at 5000 K, held it at 3200 K for 4.5 ps, cooled it to 1400 K in 9 ps and then to 100 K, and relaxed it. r²SCAN at 500 eV (PAW, Γ point, dipole correction) then relaxed it for up to 12 steps, towards 0.12 eV/Å. Atoms tagged 0 stayed where the potentials put them, and those tagged 2 moved as one body. The undoped stacks' and crystalline oxides' values were calculated beforehand in the DFT code, with the same PAW files. A threshold shift is the vacuum step of a blank, which is the same stack with a layer of HfO₂, less this stack's.", "check_against_measurements": "This method missed its check: for six elements, differences between mean shifts were 0.32 V off, where 0.25 was allowed and predicting no change gives 0.44. That supports a large change's direction, and not its size. The other quantities are unchecked. No measured shift was compared for Lu. Measured with Ti alone, in other stacks: about +0.25 V for 1 nm of its oxide (Maeng et al., Applied Physics Letters 96, 082905, 2010).", "limits": "There is no silicon channel, gate metal or fixed charge, and the layer was put at the interface by hand. The potentials have no explicit long-range electrostatics. PET-MAD's energies favour large dipoles more than r²SCAN's do, so it probably exaggerates differences between layers. The slab's free faces can set its gap. The melt's height is fixed by an assumed volume for each oxide, which the added thickness mostly repeats.", "note": "This is one small glass. Its step scatters from glass to glass by 0.6 to 1.2 V, depending on the layer, so only the mean of many is a prediction. A state's shares are as the DFT code divides it among the atoms, and another division would give other shares.", "zero_of_the_shifts": "The blank only adds HfO₂ to HfO₂, which should shift nothing, yet its vacuum step lies 0.26 ± 0.05 V from that of the stack with no layer, for an unknown cause. So the zero of these shifts is unsure by about that much, and those from the blank were mostly more negative than the measured ones. This layer's mean shift is negative from the blank and positive from the stack with no layer, so the calculation doesn't show which way it moves a threshold.", "threshold_shift_of_all_cells_V": {"mean": -0.099, "standard_error": 0.064, "cells": 126, "mean_from_the_stack_with_no_layer": 0.167}, "r2SCAN": {"vacuum_step_hafnia_less_silica_eV": -1.315, "slab_gap_eV": 3.471, "highest_filled_state_shares": {"Si": 0.0, "O": 0.94, "Hf": 0.02, "Ti": 0.03, "Lu": 0.01}, "lowest_empty_state_shares": {"Si": 0.0, "O": 0.21, "Hf": 0.03, "Ti": 0.76, "Lu": 0.01}, "threshold_shift_V": -0.311, "largest_force_left_eV_per_angstrom": 0.341, "dopants": {"Lu": {"effective_coordination_number": 5.71, "oxygen_bond_angstrom": 2.215, "share_of_its_oxygens_on_Si": 0.25, "share_of_its_oxygens_on_Hf": 0.92}, "Ti": {"effective_coordination_number": 4.63, "oxygen_bond_angstrom": 1.896, "share_of_its_oxygens_on_Si": 0.17, "share_of_its_oxygens_on_Hf": 0.7}}, "Si_O_Si_bridges": 44, "oxygens_on_one_Si": 8, "O_O_bonds": 0}, "structure_from_the_learned_potentials": {"cell_angstrom": [10.5, 10.5, 29.0], "elements": "Si Si O O Si O O Si O Si Si Si O O O O Si Si O O O O Si O O O O O Si O Si O O O O O Si O Si O Si O O O O O O O O O Si O Si Si Si Si O Si O O O O O Si Si O O O O O O Si O O O O O O Hf O O O O O Hf O O Hf O Hf O O Hf O O O Hf Hf O Hf Hf O O Hf O O O O Hf Hf O Hf Hf Hf O O O O Hf O O O O O O O Hf O Hf Hf O O Hf O O O O Hf Hf Hf O Hf O O Ti Ti O Ti O O O O O O O O Ti O O O Ti O O Lu Ti O Lu", "tags": "10011110111001011101001010100101101010011100011111101000111000010011101011221221211222222111112112122221121222212121111222111111212221212121112211111111111111111111111", "positions_angstrom": [[5.008, 4.368, 11.247], [10.06, 7.42, 6.295], [2.42, 7.739, 7.433], [4.84, 6.903, 14.974], [8.77, 1.476, 11.675], [0.662, 3.432, 9.496], [5.874, 6.16, 9.216], [6.4, 3.985, 6.841], [3.925, 9.568, 11.94], [2.99, 2.81, 12.865], [5.539, 9.412, 11.86], [7.18, 6.887, 5.989], [9.618, 8.591, 7.347], [2.868, 1.206, 12.922], [2.889, 2.609, 8.357], [0.501, 9.51, 9.76], [0.475, 3.686, 11.078], [7.125, 5.102, 9.447], [6.654, 5.325, 5.899], [0.069, 5.241, 11.332], [2.307, 5.9, 5.638], [6.117, 7.909, 5.258], [5.021, 7.016, 10.314], [0.992, 3.598, 6.832], [4.062, 4.035, 10.002], [8.722, 7.001, 5.429], [9.854, 7.823, 11.322], [6.251, 1.048, 8.405], [8.091, 9.01, 7.712], [4.663, 5.948, 11.514], [3.432, 8.661, 8.284], [2.252, 0.736, 10.524], [7.622, 1.719, 12.785], [0.709, 1.144, 8.279], [6.538, 4.176, 10.69], [4.889, 4.062, 7.411], [9.315, 6.289, 11.292], [2.571, 5.163, 8.112], [4.986, 8.916, 5.883], [1.32, 9.5, 12.243], [1.536, 0.115, 9.2], [9.45, 10.479, 11.777], [0.806, 8.001, 5.391], [0.138, 6.085, 7.056], [6.625, 2.439, 6.26], [5.966, 8.102, 11.016], [6.082, 0.139, 10.951], [8.537, 3.056, 17.927], [9.909, 2.633, 11.686], [8.438, 5.902, 9.964], [4.345, 6.006, 16.239], [2.778, 10.134, 8.276], [10.476, 9.312, 11.305], [1.266, 2.675, 8.166], [3.678, 4.028, 8.478], [6.469, 0.862, 6.78], [3.76, 7.838, 9.662], [2.591, 10.467, 11.924], [4.464, 3.368, 12.413], [7.447, 4.266, 8.041], [7.717, 10.283, 6.724], [4.834, 8.659, 7.489], [3.55, 8.438, 5.196], [7.046, 0.429, 9.678], [1.484, 5.181, 6.886], [7.299, 7.582, 7.474], [1.822, 3.545, 12.008], [7.809, 9.556, 9.207], [6.109, 9.173, 13.356], [5.354, 0.035, 5.856], [2.925, 5.274, 15.936], [2.321, 7.546, 5.818], [10.286, 7.722, 19.701], [5.488, 2.043, 15.27], [3.674, 4.406, 23.752], [6.12, 7.9, 23.8], [8.292, 0.875, 20.075], [6.439, 6.149, 21.988], [7.556, 0.901, 22.268], [0.554, 3.763, 16.549], [3.718, 6.145, 21.792], [0.618, 8.23, 16.872], [2.032, 6.315, 18.428], [8.973, 9.648, 21.791], [7.557, 4.4, 22.274], [8.927, 7.901, 23.749], [3.673, 0.901, 23.743], [2.308, 7.898, 22.27], [6.114, 0.896, 23.793], [1.05, 4.532, 18.424], [8.496, 8.94, 17.79], [2.774, 3.263, 17.923], [9.114, 9.495, 19.668], [4.526, 6.824, 17.629], [8.921, 0.903, 23.744], [3.35, 1.148, 16.677], [9.398, 7.408, 16.331], [10.221, 6.148, 23.377], [10.415, 1.011, 16.746], [2.308, 4.4, 22.274], [4.973, 9.646, 23.372], [6.438, 2.651, 21.986], [1.193, 9.649, 21.99], [3.82, 3.096, 16.137], [5.859, 9.087, 16.244], [6.118, 4.396, 23.804], [7.328, 6.078, 18.151], [8.967, 2.654, 21.792], [4.97, 6.147, 23.38], [2.304, 0.9, 22.272], [3.718, 2.656, 21.793], [8.908, 6.11, 19.567], [7.559, 7.898, 22.273], [3.916, 2.939, 19.583], [1.189, 6.148, 21.983], [9.662, 3.86, 14.387], [5.07, 4.629, 19.377], [7.761, 7.907, 20.132], [9.254, 2.685, 19.747], [8.925, 4.406, 23.75], [3.721, 9.646, 21.787], [1.188, 2.649, 21.982], [2.979, 1.018, 19.871], [4.987, 7.822, 19.915], [2.565, 4.416, 20.144], [8.809, 9.122, 15.232], [1.574, 0.897, 17.972], [2.612, 9.492, 18.119], [10.22, 9.648, 23.379], [3.762, 6.245, 19.582], [0.87, 7.896, 23.8], [0.864, 0.9, 23.801], [4.97, 2.649, 23.379], [5.421, 10.092, 18.701], [0.868, 4.396, 23.8], [7.731, 4.263, 20.04], [3.677, 7.899, 23.742], [3.819, 9.536, 19.723], [10.219, 2.649, 23.377], [6.734, 4.155, 17.981], [0.594, 2.372, 19.013], [5.434, 0.561, 16.948], [6.444, 9.647, 21.98], [8.967, 6.151, 21.791], [6.257, 8.067, 14.826], [8.842, 0.02, 16.317], [6.911, 4.206, 13.608], [8.321, 5.255, 14.249], [10.259, 4.57, 19.948], [9.916, 5.912, 17.775], [10.108, 6.314, 14.864], [8.577, 1.585, 15.128], [7.548, 6.763, 15.271], [8.116, 1.522, 10.18], [8.449, 6.062, 12.626], [0.412, 10.08, 19.043], [1.241, 8.142, 18.547], [5.341, 2.424, 18.082], [2.493, 7.967, 20.196], [2.728, 3.25, 14.409], [9.357, 2.954, 16.118], [7.359, 0.694, 17.083], [7.711, 3.922, 15.918], [6.363, 8.048, 18.307], [7.062, 2.582, 14.34], [5.236, 4.617, 16.494], [1.077, 4.819, 14.81]]}, "structure_after_r2SCAN": {"cell_angstrom": [10.5, 10.5, 29.0], "elements": "Si Si O O Si O O Si O Si Si Si O O O O Si Si O O O O Si O O O O O Si O Si O O O O O Si O Si O Si O O O O O O O O O Si O Si Si Si Si O Si O O O O O Si Si O O O O O O Si O O O O O O Hf O O O O O Hf O O Hf O Hf O O Hf O O O Hf Hf O Hf Hf O O Hf O O O O Hf Hf O Hf Hf Hf O O O O Hf O O O O O O O Hf O Hf Hf O O Hf O O O O Hf Hf Hf O Hf O O Ti Ti O Ti O O O O O O O O Ti O O O Ti O O Lu Ti O Lu", "tags": "10011110111001011101001010100101101010011100011111101000111000010011101011221221211222222111112112122221121222212121111222111111212221212121112211111111111111111111111", "positions_angstrom": [[5.049, 4.389, 11.219], [10.06, 7.42, 6.295], [2.42, 7.739, 7.433], [5.342, 7.396, 14.925], [8.862, 1.414, 11.639], [0.688, 3.441, 9.504], [5.924, 6.222, 9.255], [6.4, 3.985, 6.841], [3.974, 9.682, 12.024], [3.062, 2.909, 12.89], [5.578, 9.526, 11.869], [7.18, 6.887, 5.989], [9.618, 8.591, 7.347], [2.856, 1.311, 12.98], [2.889, 2.609, 8.357], [0.561, 9.538, 9.773], [0.53, 3.66, 11.098], [7.158, 5.136, 9.441], [6.654, 5.325, 5.899], [0.031, 5.178, 11.374], [2.307, 5.9, 5.638], [6.117, 7.909, 5.258], [5.045, 7.061, 10.353], [0.992, 3.598, 6.832], [4.1, 4.045, 9.984], [8.722, 7.001, 5.429], [10.043, 7.78, 11.252], [6.251, 1.048, 8.405], [8.091, 9.01, 7.712], [4.67, 5.954, 11.511], [3.432, 8.661, 8.284], [2.298, 0.78, 10.54], [7.706, 1.708, 12.729], [0.709, 1.144, 8.279], [6.582, 4.202, 10.679], [4.889, 4.062, 7.411], [9.362, 6.308, 11.266], [2.571, 5.163, 8.112], [4.986, 8.916, 5.883], [1.373, 9.561, 12.27], [1.574, 0.153, 9.218], [9.456, 10.392, 11.78], [0.806, 8.001, 5.391], [0.138, 6.085, 7.056], [6.625, 2.439, 6.26], [5.944, 8.148, 11.113], [6.069, 0.205, 10.886], [8.831, 3.509, 17.897], [10.054, 2.516, 11.698], [8.491, 5.917, 9.935], [4.74, 6.494, 16.12], [2.778, 10.134, 8.276], [10.561, 9.298, 11.308], [1.266, 2.675, 8.166], [3.678, 4.028, 8.478], [6.469, 0.862, 6.78], [3.783, 7.865, 9.675], [2.627, 10.561, 11.972], [4.553, 3.374, 12.386], [7.447, 4.266, 8.041], [7.717, 10.283, 6.724], [4.834, 8.659, 7.489], [3.55, 8.438, 5.196], [7.08, 0.445, 9.658], [1.484, 5.181, 6.886], [7.299, 7.582, 7.474], [1.916, 3.611, 11.976], [7.803, 9.545, 9.206], [6.315, 9.507, 13.295], [5.354, 0.035, 5.856], [3.34, 5.752, 15.683], [2.321, 7.546, 5.818], [10.597, 8.282, 19.614], [5.689, 2.43, 15.198], [4.029, 4.977, 23.689], [6.474, 8.471, 23.736], [8.638, 1.448, 20.022], [6.794, 6.719, 21.924], [7.911, 1.472, 22.204], [0.832, 4.312, 16.47], [4.073, 6.716, 21.728], [0.804, 8.941, 16.811], [2.359, 6.882, 18.29], [9.328, 10.219, 21.728], [7.912, 4.97, 22.21], [9.282, 8.472, 23.685], [4.028, 1.472, 23.68], [2.663, 8.468, 22.206], [6.47, 1.467, 23.729], [1.385, 5.092, 18.331], [8.748, 9.604, 17.756], [3.146, 3.942, 17.817], [9.435, 10.07, 19.619], [4.857, 7.29, 17.535], [9.276, 1.474, 23.681], [3.6, 1.692, 16.686], [9.748, 7.853, 16.185], [10.576, 6.719, 23.313], [10.629, 1.514, 16.729], [2.663, 4.971, 22.21], [5.328, 10.217, 23.308], [6.793, 3.222, 21.922], [1.548, 10.22, 21.926], [4.135, 3.616, 16.049], [6.136, 9.604, 16.221], [6.473, 4.966, 23.74], [7.659, 6.616, 18.112], [9.322, 3.225, 21.728], [5.325, 6.718, 23.316], [2.66, 1.471, 22.209], [4.072, 3.227, 21.73], [9.234, 6.677, 19.505], [7.914, 8.469, 22.21], [4.219, 3.495, 19.487], [1.544, 6.719, 21.919], [9.96, 4.367, 14.322], [5.404, 5.162, 19.33], [8.093, 8.472, 20.069], [9.613, 3.256, 19.692], [9.28, 4.977, 23.686], [4.076, 10.217, 21.724], [1.543, 3.22, 21.919], [3.285, 1.572, 19.8], [5.29, 8.365, 19.832], [2.886, 4.994, 20.068], [8.778, 9.561, 15.184], [1.83, 1.393, 17.909], [2.928, 10.005, 18.039], [10.575, 10.219, 23.315], [4.081, 6.79, 19.49], [1.224, 8.467, 23.736], [1.219, 1.471, 23.738], [5.325, 3.22, 23.315], [5.74, 10.64, 18.673], [1.223, 4.967, 23.736], [8.089, 4.813, 19.983], [4.032, 8.47, 23.678], [4.112, 10.083, 19.661], [10.574, 3.22, 23.313], [7.055, 4.677, 17.95], [0.952, 2.946, 18.918], [5.632, 1.038, 16.904], [6.799, 10.218, 21.916], [9.322, 6.722, 21.728], [6.75, 8.614, 14.829], [9.046, 0.484, 16.297], [7.208, 4.326, 13.604], [8.501, 5.551, 14.272], [10.6, 5.144, 19.852], [10.246, 6.501, 17.683], [10.568, 6.877, 14.758], [8.957, 2.085, 14.98], [7.937, 7.144, 15.249], [8.211, 1.488, 10.144], [8.477, 6.301, 12.598], [0.758, 10.622, 19.053], [1.535, 8.672, 18.44], [5.635, 2.948, 18.005], [2.804, 8.507, 20.123], [2.894, 3.522, 14.383], [9.65, 3.444, 16.085], [7.578, 1.3, 16.853], [8.09, 4.512, 15.957], [6.672, 8.576, 18.249], [7.308, 2.694, 14.228], [5.592, 5.092, 16.414], [1.399, 5.276, 14.664]]}, "run_times": ["melt and quench of 2 cells with the learned potential PET-MAD, 64 runs (167 atoms): 2,076 to 5,847 s each on 4 vCPUs (AMD EPYC, Intel Xeon).", "r²SCAN relaxation, 128 runs (167 atoms): 122 to 1,165 s each on 16 vCPUs (AMD EPYC, Intel Xeon).", "HSE06 single point, 4 runs (167 atoms): 754 to 1,381 s each on 16 vCPUs (Intel Xeon)."]}